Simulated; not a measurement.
{"formula": "LaFe2Ge2", "space_group": "I4/mmm", "property": "surface energy and work function", "of": {"face": "(0 0 1)", "termination": "half a plane of La, with Ge at 1.33 Å beneath it as cut"}, "method": {"name": "r²SCAN on a slab", "program": "dft", "known_error": "In our r²SCAN tests on four faces of Fe and Ni, work functions were 0.25 to 1.0 eV too low, and Fe's mean surface energy matched measurement; other magnets' are untested."}, "notes": ["The slab was started in the crystal's magnetic order, and no other was tried at the face.", "The surface stress is rough: in our test on one face of a metal, it went from 0.8 to 1.9 N/m with the mesh and the thickness.", "The moments are sizes, for each element's outermost atoms, however deep those lie. Each is within a sphere whose radius is about 0.4 of its atom's shortest bond, so a change in that bond at the face changes the value by that alone.", "The cut leaves half of one plane on each side, and a face that ends in a whole plane can have very different values.", "The cut breaks 24.0 La–Fe (3.42 Å), 24.0 La–Ge (3.18 Å) and 6.0 Ge–Ge (2.66 Å) bonds per nm², for the two new faces together.", "The slab is bare and stoichiometric. A learned potential (PET-OMat) chose its cut and starting positions, from which r²SCAN relaxed it. A reconstruction may have been missed, and no other thickness was tried.", "The remaining notes are on the crystal's structure and ground state.", "r²SCAN puts the magnetic metals Cr, Fe and Co too low in energy beside many of their compounds, so one that has been made can seem unstable, most of all where that element is among its competing phases.", "r²SCAN can give a metal moments that are too large, or that the real one lacks, and can choose the wrong order."], "structure": {"cell": {"a": 4.085, "c": 10.976}, "sites": [["La", "2a", 0, 0, 0], ["Fe", "4d", 0, 0.5, 0.25], ["Ge", "4e", 0, 0, 0.3787]], "relaxed_in": "r²SCAN", "starting_structure": "a calculated one from the Materials Project", "slab": {"atoms": 30, "thickness_A": 16.5, "surface_cell": {"a": 5.78, "b": 5.78, "gamma": 90.0}}}, "values": {"surface_energy_J_per_m2": 1.33, "work_function_eV": 2.06, "tensile_surface_stress_averaged_over_directions_N_per_m": 1.4, "outer_atoms_move_out_from_slab_middle_A": {"La": -0.24}, "moment_within_spheres_of_topmost_atoms_μB": {"Fe": 2.87}, "their_moment_within_spheres_in_the_crystal_μB": {"Fe": 2.86}}, "ground_state": {"method": "r²SCAN", "program": "dft", "energy_above_hull_meV_per_atom": 43, "magnetic_order": "ferromagnetic"}, "notes_on_the_results": {"notes": ["Another cut of this face gives 1.42 J/m², as the mean of its two sides."]}, "run_times": {"this_property": ["The learned potential PET-OMat, first guess at the structure, which DFT may not use (5 atoms): 10 s on 4 vCPUs (AMD EPYC).", "The learned potential PET-OMat, screening and relaxations of candidate slabs, 3 runs (at most 96 atoms): from 25 s (1 face) to 1.8 min (13 faces) on 16 vCPUs (Intel Xeon), summing to 2.7 min.", "r²SCAN relaxation in a fixed cell, 5 runs (spin-polarised, cell with vacuum): from 23 s (15 atoms, 81 k-points, 5 steps) to 2.3 min (30 atoms, 30 k-points, 6 steps) on 16 vCPUs (AMD EPYC), summing to 6.8 min.", "r²SCAN single point, 10 runs (spin-polarised): from 23 s (5 atoms, 3,332 k-points) to 2.1 min (30 atoms, 100 k-points, cell with vacuum) on 16 vCPUs (AMD EPYC), summing to 11 min.", "Together these used 5.4 vCPU-hours.", "These runs were for 5 cuts of its faces together."]}}